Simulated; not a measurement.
{"formula": "La2O3", "space_group": "Ia-3", "property": "Raman spectrum", "method": {"name": "harmonic modes at Γ, from force constants, Born charges and Raman tensors by perturbation theory in r²SCAN, with Placzek's formula for a powder's areas at 532 nm and 300 K, off resonance", "program": "The DFT code, with our own scripts for the modes, their symmetries and their areas", "known_error": "In our tests on 40 insulators, half of 110 measured Raman lines were met within 1.4%, and nine in ten within 7%; the line of largest area was the one that is measured strongest in 8 of 10 crystals (whose spectra we took from memory), and no efficiency was set against a measured one."}, "notes": ["Strongest means of largest area. Widths aren't calculated, and a narrow line may stand taller.", "The remaining notes are on the crystal's structure and ground state.", "The gap in r²SCAN is typically 20 to 30% too narrow, by our tests."], "values": {"lines_allowed_by_symmetry": 22, "strongest_line_cm-1": 299, "strongest_line_percent_of_area": 51, "strongest_line_efficiency_1e-9_per_cm_per_sr": 300, "total_efficiency_1e-9_per_cm_per_sr": 600, "lines": [{"frequency_cm-1": 91, "symmetry": "Tg", "area_percent_of_strongest": 2, "kinetic_energy_and_motion": "La 94%"}, {"frequency_cm-1": 94, "symmetry": "Tg", "area_percent_of_strongest": "<1", "kinetic_energy_and_motion": "La 95%"}, {"frequency_cm-1": 115, "symmetry": "Ag", "area_percent_of_strongest": 8, "kinetic_energy_and_motion": "La 94%"}, {"frequency_cm-1": 132, "symmetry": "Tg", "area_percent_of_strongest": "<1", "kinetic_energy_and_motion": "La 96%"}, {"frequency_cm-1": 143, "symmetry": "Eg", "area_percent_of_strongest": 1, "kinetic_energy_and_motion": "La 95%"}, {"frequency_cm-1": 171, "symmetry": "Tg", "area_percent_of_strongest": "<1", "kinetic_energy_and_motion": "La 92%"}, {"frequency_cm-1": 177, "symmetry": "Tg", "area_percent_of_strongest": "<1", "kinetic_energy_and_motion": "La 94%"}, {"frequency_cm-1": 247, "symmetry": "Tg", "area_percent_of_strongest": 2, "kinetic_energy_and_motion": "O 95%; stretches La–O"}, {"frequency_cm-1": 252, "symmetry": "Tg", "area_percent_of_strongest": "<1", "kinetic_energy_and_motion": "O 98%; stretches La–O"}, {"frequency_cm-1": 259, "symmetry": "Eg", "area_percent_of_strongest": 4, "kinetic_energy_and_motion": "O 98%; stretches La–O"}, {"frequency_cm-1": 272, "symmetry": "Tg", "area_percent_of_strongest": "<1", "kinetic_energy_and_motion": "O 97%; stretches La–O"}, {"frequency_cm-1": 288, "symmetry": "Ag", "area_percent_of_strongest": "<1", "kinetic_energy_and_motion": "O 95%; stretches La–O"}, {"frequency_cm-1": 295, "symmetry": "Eg", "area_percent_of_strongest": 5, "kinetic_energy_and_motion": "O 97%; stretches La–O"}, {"frequency_cm-1": 299, "symmetry": "Tg", "area_percent_of_strongest": 100, "kinetic_energy_and_motion": "O 96%; stretches La–O"}, {"frequency_cm-1": 302, "symmetry": "Tg", "area_percent_of_strongest": 50, "kinetic_energy_and_motion": "O 96%; stretches La–O"}, {"frequency_cm-1": 318, "symmetry": "Ag", "area_percent_of_strongest": "<1", "kinetic_energy_and_motion": "O 98%; stretches La–O"}, {"frequency_cm-1": 344, "symmetry": "Tg", "area_percent_of_strongest": 8, "kinetic_energy_and_motion": "O 97%; stretches La–O"}, {"frequency_cm-1": 356, "symmetry": "Tg", "area_percent_of_strongest": 6, "kinetic_energy_and_motion": "O 99%; stretches La–O"}, {"frequency_cm-1": 472, "symmetry": "Tg", "area_percent_of_strongest": "<1", "kinetic_energy_and_motion": "O 96%; stretches La–O"}, {"frequency_cm-1": 496, "symmetry": "Ag", "area_percent_of_strongest": "<1", "kinetic_energy_and_motion": "O 100%; stretches La–O"}, {"frequency_cm-1": 503, "symmetry": "Eg", "area_percent_of_strongest": "<1", "kinetic_energy_and_motion": "O 100%; stretches La–O"}, {"frequency_cm-1": 512, "symmetry": "Tg", "area_percent_of_strongest": 8, "kinetic_energy_and_motion": "O 97%; stretches La–O"}], "optical_modes_by_where_symmetry_allows_them": {"Raman": "4Ag + 4Eg + 14Tg", "infrared": "16Tu", "neither Raman nor infrared": "5Au + 5Eu"}, "mean_electronic_permittivity": 3.99}, "measured": ["Measured on La2O3 (P-3m1): electronic permittivity 4 (refractive index squared).", "Measured on La2O3 (P-3m1): electronic permittivity 4 (from refractive index squared)."], "structure": {"cell": {"a": 11.379}, "sites": [["La", "8a", 0, 0, 0], ["La", "24d", 0.2789, 0, 0.25], ["O", "48e", 0.102, 0.1393, 0.6285]], "relaxed_in": "r²SCAN", "starting_structure": "a calculated one from the Materials Project"}, "ground_state": {"method": "r²SCAN", "program": "dft", "energy_above_hull_meV_per_atom": 0, "magnetic_order": "none"}, "notes_on_the_results": {"notes": ["A separate calculation of its harmonic spectrum, by frozen waves, found no imaginary mode at its own wavevectors."]}, "run_times": {"this_property": ["r²SCAN DFPT Γ-point phonons, permittivity and Born charges with their ground state (40 atoms, 3×3×3 k-mesh, 3×3×3 k-mesh for the density and further k-points of its own for the field's response): 2.3 min on 16 vCPUs (AMD EPYC).", "r²SCAN DFPT Raman tensors and χ⁽²⁾ with their ground state (40 atoms, 2×2×2 k-mesh, 2×2×2 k-mesh for the density and further k-points of its own for the field's response): 99 s on 16 vCPUs (AMD EPYC).", "Together these used 63 vCPU-minutes."]}}